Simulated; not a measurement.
{"formula": "Sr8Sb4OF2", "space_group": "I4/mmm", "property": "Mössbauer parameters", "of": {"nucleus": "121Sb"}, "method": {"name": "r²SCAN+rVV10", "program": "dft", "known_error": "In our tests its isomer shifts missed 16 measured ones by 0.5 mm/s on average, and its quadrupole couplings missed 83 measured ones of various elements, three of them Sb's, by 10% in the median."}, "notes": ["The parameters are for atoms at rest. Velocities are for the γ ray of 37.13 keV. The coupling is eQVzz, for the ground level's tabulated quadrupole moment Q of −543 mb (Stone, IAEA, INDC(NDS)-0833, 2021). A site's number counts its element's sites in the structure's order.", "The isomer shift is against InSb, from the density at the nucleus by a straight line that is fitted to the measured shifts of 16 sites. In our tests that line put InSb itself at +0.47 mm/s, and not at zero. How well it ranks similar crystals hasn't been tested.", "Spin–orbit coupling is left out, which can move the gradients at and beside Sb. In our tests it moved some heavy elements' by next to nothing, and Bi's in Bi₂Se₃ by over half.", "The remaining notes are on the crystal's structure and ground state.", "The gap in r²SCAN+rVV10 is typically 20 to 30% too narrow, by our tests.", "With spin–orbit coupling a gap in r²SCAN+rVV10 is usually too narrow, so it needn't be nearer the real one than the gap without."], "values": {"sites": {"Sb1": {"isomer_shift_mm_per_s": 1.66, "quadrupole_coupling_mm_per_s": 1.56, "Vzz_1e21_V_per_m2": -3.57, "asymmetry": 0, "Vzz_axis": "along c (along its bonds to F and Sr)"}, "Sb2": {"isomer_shift_mm_per_s": 1.7, "quadrupole_coupling_mm_per_s": 1.41, "Vzz_1e21_V_per_m2": -3.22, "asymmetry": 0, "Vzz_axis": "along c (towards a neighbouring Sr)"}}, "mean_isomer_shift_mm_per_s": 1.68}, "structure": {"cell": {"a": 4.909, "c": 35.729}, "sites": [["Sr", "4c", 0, 0.5, 0], ["Sr", "4d", 0, 0.5, 0.25], ["Sr", "4e", 0, 0, 0.0828], ["Sr", "4e", 0, 0, 0.3407], ["Sb", "4e", 0, 0, 0.1781], ["Sb", "4e", 0, 0, 0.4333], ["O", "2a", 0, 0, 0], ["F", "4e", 0, 0, 0.2715]], "relaxed_in": "r²SCAN+rVV10", "starting_structure": "a calculated one, made by putting other elements into a structure from the Materials Project or the Crystallography Open Database and relaxing it with the learned potential PET-OMat"}, "ground_state": {"method": "r²SCAN+rVV10", "program": "dft", "energy_above_hull_meV_per_atom": 17, "magnetic_order": "none"}, "notes_on_the_results": {"notes": ["By Löwdin's projections, Sb1's valence shell holds 1.47 s and 4.08 p electrons, of which the p orbital along the axis of Vzz holds 1.37 electrons, and the two across it 1.35 each on average; Sb2's valence shell holds 1.44 s and 4.05 p electrons, of which the p orbital along the axis of Vzz holds 1.36 electrons, and the two across it 1.34 each on average. These counts move charge from anions to cations, so they compare only between sites with like neighbours, and to about 0.03 electron. In our tests an imbalance of under 0.2 electron followed the gradient poorly. In a few test crystals an s electron was worth about −19 mm/s of shift, and a p electron +1."]}, "run_times": {"this_property": ["r²SCAN+rVV10 single point with electric field gradients (15 atoms, 128 k-points): 42 s on 4 vCPUs (AMD EPYC).", "r²SCAN+rVV10 single point (15 atoms, 128 k-points): 51 s on 4 vCPUs (AMD EPYC).", "Together these used 6.2 vCPU-minutes."]}}